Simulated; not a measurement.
{"formula": "Li5NbO5", "space_group": "C2/c", "property": "phonon spectrum", "method": {"name": "harmonic phonons by finite displacements in r²SCAN", "program": "The DFT code for the forces and phonopy 4.13 for the interpolation, with our own scripts for the force constants and sums", "known_error": "In our tests of r²SCAN on insulators without moments, the highest optical frequency at Γ, without any longitudinal shift, was typically 1.3% from the measured one (91 crystals) and the entropy at 298 K 1.2% (62), with nine in ten within about 6 and 4%, but one soft polar mode was 30% too low."}, "notes": ["The force constants are from frozen waves at 6 distinct wavevectors, on a superlattice that is at least 10 Å across.", "The LO–TO splitting is from Born charges and ε∞ found by perturbation theory with r²SCAN.", "The optical frequencies at Γ are without the shift of the longitudinal modes.", "The sums over the modes are given whether or not the crystal survives to each temperature, and leave out anharmonicity and thermal expansion.", "An instability between the calculated wavevectors could be missed, as could a weak one to a uniform strain.", "The Debye temperature is that of a Debye spectrum with the same mean frequency, and can lie far from the usual one, which rests on the sound waves.", "The dispersion's lines are in the reciprocal axes of the conventional cell, and run from Γ up to the wave that doubles the primitive cell. A point with * is interpolated, which is least sure for the lowest branches, and can make a real mode imaginary. At ζ = 0 the longitudinal modes have their shift for that direction.", "Wavevectors q are in the reciprocal axes of the conventional cell. After ≡ comes the shortest equivalent one.", "The remaining notes are on the crystal's structure and ground state.", "In a wide-gap oxide of Ti, V, Nb, Ta, Mo or W, the gap in r²SCAN is typically 0 to 15% below the measured edge of absorption, by our tests."], "caution": "The crystal's structure or ground state is in some doubt; see the notes after the results.", "values": {"has_imaginary_modes": false, "highest_frequency_cm-1": 845, "optical_frequencies_at_gamma_cm-1": [82, 141, 149, 158, 161, 173, 200, 221, 231, 238, 242, 244, 257, 262, 265, 298, 303, 312, 317, 318, 318, 331, 332, 340, 352, 368, 368, 368, 382, 386, 387, 389, 399, 401, 401, 408, 424, 428, 430, 449, 461, 463, 468, 478, 484, 500, 502, 504, 509, 520, 523, 531, 552, 591, 595, 614, 614, 661, 719, 749, 784, 804, 811], "highest_longitudinal_frequency_at_gamma_cm-1": 845, "frequencies_at_zone_boundary_cm-1": {"q = (0, 0, 1/2)": [65, 65, 86, 86, 118, 118, 144, 144, 199, 199, 212, 212, 237, 237, 264, 264, 282, 282, 309, 309, 311, 311, 317, 317, 338, 338, 341, 341, 357, 357, 372, 372, 392, 392, 398, 398, 406, 406, 420, 420, 445, 445, 454, 454, 472, 472, 484, 484, 495, 495, 506, 506, 526, 526, 565, 565, 599, 599, 622, 622, 732, 732, 793, 793, 807, 807], "q = (1/2, 1/2, 0)": [72, 109, 117, 139, 146, 165, 178, 180, 209, 210, 220, 221, 230, 244, 246, 273, 274, 280, 286, 298, 302, 304, 309, 316, 332, 335, 340, 362, 362, 367, 372, 377, 384, 389, 392, 397, 406, 410, 420, 428, 440, 440, 446, 466, 470, 474, 485, 489, 496, 504, 506, 513, 516, 523, 553, 556, 577, 611, 612, 636, 690, 730, 751, 803, 819, 820], "q = (1, 0, 0) ≡ (0, 1, 0)": [83, 110, 125, 134, 155, 159, 165, 178, 197, 201, 202, 220, 235, 250, 256, 261, 262, 270, 275, 277, 302, 306, 313, 318, 322, 328, 337, 337, 359, 359, 368, 375, 381, 382, 388, 397, 400, 404, 423, 428, 440, 446, 456, 460, 466, 468, 471, 474, 500, 506, 525, 526, 531, 535, 553, 555, 567, 588, 606, 622, 682, 740, 761, 805, 828, 830], "q = (1/2, 1/2, 1/2)": [94, 101, 123, 127, 161, 171, 171, 179, 193, 208, 212, 222, 231, 243, 258, 273, 274, 279, 287, 288, 300, 300, 309, 320, 333, 346, 349, 358, 360, 364, 366, 377, 381, 390, 394, 400, 405, 416, 424, 425, 431, 437, 460, 463, 466, 480, 483, 490, 491, 500, 509, 515, 523, 524, 557, 561, 571, 578, 629, 664, 664, 733, 742, 810, 819, 823], "q = (1, 0, 1/2) ≡ (0, 1, 1/2)": [112, 112, 121, 121, 149, 149, 180, 180, 198, 198, 214, 214, 238, 238, 256, 256, 259, 259, 294, 294, 306, 306, 311, 311, 321, 321, 349, 349, 356, 356, 368, 368, 377, 377, 388, 388, 402, 402, 421, 421, 436, 436, 458, 458, 466, 466, 492, 492, 504, 504, 520, 520, 532, 532, 560, 560, 569, 569, 620, 620, 698, 698, 795, 795, 828, 828]}, "dispersion_cm-1": {"(ζ, 0, 0)": {"ζ = 0": [0, 0, 0, 82, 146, 149, 158, 161, 173, 202, 221, 231, 238, 243, 244, 262, 265, 276, 298, 310, 312, 317, 318, 331, 332, 333, 340, 352, 368, 368, 368, 386, 387, 389, 399, 399, 401, 404, 408, 424, 428, 447, 449, 463, 468, 478, 484, 494, 500, 502, 504, 518, 523, 531, 552, 579, 595, 614, 614, 627, 719, 749, 777, 784, 804, 811], "ζ = 1/2*": [92, 120, 132, 140, 143, 153, 159, 183, 188, 206, 219, 231, 236, 244, 257, 259, 277, 286, 286, 290, 306, 307, 316, 319, 326, 342, 347, 350, 361, 369, 372, 376, 385, 387, 390, 396, 401, 408, 426, 434, 436, 446, 455, 457, 461, 470, 473, 495, 499, 502, 514, 514, 518, 528, 556, 556, 578, 601, 624, 630, 693, 731, 763, 796, 812, 819], "ζ = 1": [83, 110, 125, 134, 155, 159, 165, 178, 197, 201, 202, 220, 235, 250, 256, 261, 262, 270, 275, 277, 302, 306, 313, 318, 322, 328, 337, 337, 359, 359, 368, 375, 381, 382, 388, 397, 400, 404, 423, 428, 440, 446, 456, 460, 466, 468, 471, 474, 500, 506, 525, 526, 531, 535, 553, 555, 567, 588, 606, 622, 682, 740, 761, 805, 828, 830]}, "(0, ζ, 0)": {"ζ = 0": [0, 0, 0, 82, 141, 149, 158, 161, 173, 200, 221, 231, 238, 242, 251, 257, 265, 273, 298, 303, 312, 317, 318, 318, 331, 332, 340, 354, 368, 368, 382, 383, 386, 387, 389, 399, 401, 401, 424, 427, 430, 449, 461, 463, 468, 478, 484, 486, 502, 504, 509, 520, 523, 525, 531, 570, 591, 595, 614, 629, 661, 719, 784, 798, 811, 845], "ζ = 1/2*": [65, 82, 101, 110, 144, 151, 155, 172, 180, 195, 214, 225, 227, 240, 259, 262, 264, 269, 281, 296, 300, 311, 318, 324, 325, 334, 344, 350, 352, 365, 366, 373, 382, 390, 391, 403, 404, 407, 417, 426, 437, 447, 457, 466, 466, 473, 476, 483, 504, 505, 521, 524, 525, 528, 543, 564, 586, 590, 603, 619, 669, 732, 774, 802, 820, 839], "ζ = 1": [83, 110, 125, 134, 155, 159, 165, 178, 197, 201, 202, 220, 235, 250, 256, 261, 262, 270, 275, 277, 302, 306, 313, 318, 322, 328, 337, 337, 359, 359, 368, 375, 381, 382, 388, 397, 400, 404, 423, 428, 440, 446, 456, 460, 466, 468, 471, 474, 500, 506, 525, 526, 531, 535, 553, 555, 567, 588, 606, 622, 682, 740, 761, 805, 828, 830]}, "(0, 0, ζ)": {"ζ = 0": [0, 0, 0, 82, 144, 149, 158, 161, 173, 201, 221, 231, 238, 244, 244, 262, 265, 272, 298, 309, 312, 317, 318, 329, 331, 333, 340, 352, 368, 368, 368, 383, 386, 389, 397, 399, 401, 408, 422, 424, 428, 448, 449, 463, 463, 468, 478, 484, 500, 502, 504, 511, 523, 531, 552, 582, 595, 614, 614, 614, 719, 749, 784, 798, 804, 811], "ζ = 1/4*": [34, 43, 63, 81, 128, 140, 144, 162, 180, 206, 215, 224, 229, 245, 253, 265, 273, 280, 300, 305, 310, 318, 321, 327, 329, 332, 340, 353, 361, 362, 367, 380, 391, 391, 394, 399, 406, 407, 420, 420, 438, 449, 453, 453, 470, 470, 479, 485, 499, 499, 503, 510, 524, 529, 555, 577, 595, 606, 618, 621, 722, 743, 788, 797, 805, 810], "ζ = 1/2": [65, 65, 86, 86, 118, 118, 144, 144, 199, 199, 212, 212, 237, 237, 264, 264, 282, 282, 309, 309, 311, 311, 317, 317, 338, 338, 341, 341, 357, 357, 372, 372, 392, 392, 398, 398, 406, 406, 420, 420, 445, 445, 454, 454, 472, 472, 484, 484, 495, 495, 506, 506, 526, 526, 565, 565, 599, 599, 622, 622, 732, 732, 793, 793, 807, 807]}}, "density_of_states": {"bin_width_cm-1": 50, "percent_of_modes": [0, 2, 5, 6, 8, 9, 10, 13, 10, 10, 8, 5, 3, 1, 2, 2, 4]}, "mean_frequency_cm-1": 398, "mean_frequency_by_element_cm-1": {"Li": 401, "Nb": 273, "O": 419}, "debye_temperature_of_the_mean_frequency_K": 763, "widest_gap_cm-1": 0, "zero_point_energy_meV_per_atom": 73.9, "vibrational_free_energy_meV_per_atom": {"50 K": 74, "100 K": 73, "200 K": 67, "298 K": 54, "600 K": -19, "1000 K": -171}, "vibrational_entropy_J_per_K_mol_atoms": {"50 K": 0.5, "100 K": 2.7, "200 K": 9.2, "298 K": 15.6, "600 K": 30.2, "1000 K": 42.3}, "isochoric_heat_capacity_J_per_K_mol_atoms": {"50 K": 1.4, "100 K": 5.5, "200 K": 13.7, "298 K": 18.2, "600 K": 22.9, "1000 K": 24.2}, "isochoric_specific_heat_at_298_K_J_per_g_K": 0.967, "mean_on_site_force_constant_N_per_m": {"Li": 71, "Nb": 659, "O": 207}, "rms_displacement_along_one_axis_at_298_K_Å": {"Li": 0.111, "Nb": 0.066, "O": 0.092}, "rms_displacement_along_one_axis_at_0_K_Å": {"Li": 0.083, "Nb": 0.033, "O": 0.059}, "rms_displacement_by_axis_at_298_K_Å": {"Li": {"a": 0.106, "b": 0.117, "c": 0.106}, "Nb": {"a": 0.066, "b": 0.066, "c": 0.066}, "O": {"a": 0.089, "b": 0.1, "c": 0.088}}}, "structure": {"cell": {"a": 5.66, "b": 9.209, "c": 8.948, "beta": 104.25}, "sites": [["Li", "4e", 0, 0.1694, 0.25], ["Li", "8f", 0.1243, 0.3253, 0.0598], ["Li", "8f", 0.1583, 0.1138, 0.5422], ["Nb", "4e", 0, 0.5872, 0.25], ["O", "4e", 0, 0.3852, 0.25], ["O", "8f", 0.1584, 0.3306, 0.6064], ["O", "8f", 0.1863, 0.1123, 0.0878]], "relaxed_in": "r²SCAN", "starting_structure": "a calculated one from the Alexandria database"}, "ground_state": {"method": "r²SCAN", "program": "dft", "energy_above_hull_meV_per_atom": 32, "magnetic_order": "none"}, "notes_on_the_results": {"notes": ["The zone's boundary is listed only where a wave doubles the cell. The softest mode there has 44% of its kinetic energy on Nb, 43% on O and 13% on Li, and moves the atoms mostly along a. O moves furthest.", "The spectrum has no gap wider than 6 cm⁻¹.", "The remaining notes are on the crystal's structure and ground state.", "Another structure of this formula, one from the Materials Project in space group C2/m, lies 22 meV per atom below the crystal."]}, "run_times": {"this_property": ["r²SCAN single point (22 atoms, 64 k-points): 16 s on 4 vCPUs (AMD EPYC).", "r²SCAN single point, 157 runs: from 7 s (22 atoms, 64 k-points) to 28 s (44 atoms, 32 k-points) on 16 vCPUs, summing to 37 min.", "r²SCAN DFPT permittivity and Born charges with their ground state (22 atoms, 45 k-points, further k-points of its own for the field's response): 11 s on 16 vCPUs (AMD EPYC).", "phonopy, phonon spectrum and thermal properties from given force constants (22 atoms): 20 s on 4 vCPUs (Intel Xeon).", "phonopy, phonon density of states from given force constants (22 atoms): 8 s on 4 vCPUs (Intel Xeon).", "phonopy, phonon dispersion from given force constants (22 atoms): 2 s on 4 vCPUs (Intel Xeon).", "Together these used 10 vCPU-hours."]}}